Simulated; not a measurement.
{"formula": "La3Pd2Zn2Ge4", "space_group": "Immm", "property": "optical response and colour of a metal", "method": {"name": "r²SCAN", "program": "dft", "known_error": "In our tests on 21 metals, its reflectance near 633 nm missed the measured one by 4 percentage points in the median, but by 19 to 28 in copper, TiN and AuAl₂, and in an earlier test by 38 in VN."}, "notes": ["The spectrum is that of independent particles, without local fields or spin–orbit coupling. The free electrons' damping isn't calculated, but taken as 0.1 eV. The transitions between bands are smeared by 0.1 eV, and their lifetimes, which would smooth peaks and dips, are left out.", "A reflectance is a flat surface's at normal incidence, and the colour is that of its mirror reflection in daylight. They and ε are means over polarisations. The film is free-standing and has that mean ε, and the sunlight is AM1.5G. The sphere is far smaller than the wavelength, and a value for a range is a mean over photon energy. The dip is the lowest clear local minimum from 390 to 750 nm, and its place is only rough.", "r²SCAN misplaces the f levels of La, so the transitions from or to them are unreliable.", "The lowest plasmon is taken as the first energy at which ε₁ rises through zero with an ε₂ under 2, or under 5 if that zero is sharp. The strongest peak of energy loss can lie far higher. Over 8 eV ε₁ often grazes zero, so the plasmon can be many eV wide, and another zero could have counted. Its energy hasn't been tested against measurement."], "values": {"unscreened_plasma_energy_of_free_electrons_eV": 2.69, "least_unscreened_plasma_energy_over_polarisations_eV": 1.79, "polarisation_of_plasmon_and_onset": "along b", "lowest_plasmon_eV": 13.21, "interband_onset_eV": null, "reflectance_percent": {"450 nm": 50, "550 nm": 49, "633 nm": 46, "650 nm": 45}, "permittivity_at_633_nm": {"ε1": 8.4, "ε2": 17}, "dip_in_reflectance": {"wavelength_nm": 670, "reflectance_percent": 45}, "interband_ε2": {"0.5 eV": 44, "0.75 eV": 31, "1 eV": 25, "1.25 eV": 19, "1.5 eV": 18, "2 eV": 17, "3 eV": 14, "5 eV": 8.7}, "colour_CIELAB": {"L*": 75, "a*": -2, "b*": -1, "C*": 3}, "sunlight_absorbed_by_an_opaque_piece_percent": 50, "daylight_through_a_10_nm_film_percent": 24, "width_of_hyperbolic_range_eV": 0.0, "absorption_of_a_small_sphere_in_water_um2_per_um3": {"400 to 700 nm": 13, "700 to 1350 nm": 6.0}, "mean_interband_ε2_from_800_to_2500_nm": 25}, "structure": {"cell": {"a": 4.193, "b": 4.352, "c": 25.848}, "sites": [["La", "2a", 0, 0, 0], ["La", "4j", 0.5, 0, 0.3538], ["Pd", "4j", 0.5, 0, 0.0957], ["Zn", "4i", 0, 0, 0.2501], ["Ge", "4i", 0, 0, 0.4514], ["Ge", "4j", 0.5, 0, 0.1924]], "relaxed_in": "r²SCAN", "starting_structure": "a calculated one from the Open Quantum Materials Database"}, "ground_state": {"method": "r²SCAN", "program": "dft", "energy_above_hull_meV_per_atom": 5, "magnetic_order": "none"}, "notes_on_the_results": {"notes": ["The free electrons' plasma energy is 2.69 eV (3.0 along a, 3.1 along b and 1.8 along c). The plasmon is given for light polarised along b, where the crystal conducts best. That polarisation's ε₁ first rises through zero at 0.64 eV, but with an ε₂ of 37 that is too damped to count as a plasmon. The lowest zero that is sharp, or has little loss, is the plasmon at 13.21 eV.", "Up to 8 eV, the mean ε₂ of the transitions between bands has a local peak of 20 at 2.4 eV. For light polarised along b, the ε₂ of the transitions between bands is already over 1 at 0.3 eV, the lowest energy that is looked at, so no onset is given. A clear window, in which it stays under 1 just above the plasmon, is looked for only where the plasmon lies under 5 eV.", "At 633 nm, by axis, ε is 14 + 18i along a, 7.0 + 12i along b and 4.3 + 20i along c. Depending on the polarisation, it reflects 47% along a, 40% along b and 51% along c, a contrast of 11 points.", "The absorption of a small sphere of it in water has no strong, clear peak between 0.5 and 5 eV, but rises to 60 μm² per μm³ by 5 eV. The sphere's plasmon needs ε₁ near −3.5 and a small ε₂.", "From 0.3 eV, the lowest energy that is looked at, to 1.15 eV, ε₁ is negative for one polarisation and positive for another, and that is the widest of several such stretches. But to count as hyperbolic it has to be larger in size than ε₂ in both, and no such range is 0.05 eV wide. Within that stretch it comes nearest at 0.30 eV, where ε is −73 + 73i along a, −69 + 90i along b and 38 + 93i along c."]}, "run_times": {"this_property": ["r²SCAN single point with independent-particle optics (11 atoms, 256 k-points, 128-point k-mesh for the optics, 190 bands, k·p interpolation between the k-points): 3.9 min on 4 vCPUs (AMD EPYC)."]}}